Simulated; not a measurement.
{"formula": "MgTaN2", "space_group": "I4_1/amd", "property": "optical response and colour of a metal", "method": {"name": "r²SCAN", "program": "dft", "known_error": "In our tests on 21 metals, its reflectance near 633 nm missed the measured one by 4 percentage points in the median, but by 19 to 28 in copper, TiN and AuAl₂, and in an earlier test by 38 in VN."}, "notes": ["The spectrum is that of independent particles, without local fields or spin–orbit coupling. The free electrons' damping isn't calculated, but taken as 0.1 eV. The transitions between bands are smeared by 0.1 eV, and their lifetimes, which would smooth peaks and dips, are left out.", "A reflectance is a flat surface's at normal incidence, and the colour is that of its mirror reflection in daylight. They and ε are means over polarisations. The film is free-standing and has that mean ε, and the sunlight is AM1.5G. The sphere is far smaller than the wavelength, and a value for a range is a mean over photon energy. The dip is the lowest clear local minimum from 390 to 750 nm, and its place is only rough.", "The lowest plasmon is taken as the first energy at which ε₁ rises through zero with an ε₂ under 2, or under 5 if that zero is sharp. The strongest peak of energy loss can lie far higher."], "caution": "The crystal's structure or ground state is in some doubt; see the notes after the results.", "structure": {"origin_choice": 2, "cell": {"a": 4.287, "c": 8.845}, "sites": [["Mg", "4a", 0, 0.75, 0.125], ["Ta", "4b", 0, 0.25, 0.375], ["N", "8e", 0, 0.25, 0.1236]], "relaxed_in": "r²SCAN", "starting_structure": "a calculated one from the Materials Project"}, "values": {"unscreened_plasma_energy_of_free_electrons_eV": 5.56, "least_unscreened_plasma_energy_over_polarisations_eV": 2.89, "polarisation_of_plasmon_and_onset": "across c", "lowest_plasmon_eV": 2.4, "interband_onset_eV": null, "width_of_clear_window_above_plasmon_eV": 0.15, "reflectance_percent": {"450 nm": 20, "550 nm": 47, "633 nm": 67, "650 nm": 68}, "permittivity_at_633_nm": {"ε1": 1.1, "ε2": 1.1}, "dip_in_reflectance": {"wavelength_nm": 480, "reflectance_percent": 17}, "interband_ε2": {"0.5 eV": 13, "0.75 eV": 3.0, "1 eV": 1.8, "1.25 eV": 1.6, "1.5 eV": 1.5, "2 eV": 0.82, "3 eV": 5.7, "5 eV": 4.5}, "colour_CIELAB": {"L*": 74, "a*": 16, "b*": 38, "C*": 42}, "sunlight_absorbed_by_an_opaque_piece_percent": 43, "daylight_through_a_10_nm_film_percent": 70, "width_of_hyperbolic_range_eV": 1.25, "absorption_of_a_small_sphere_in_water_um2_per_um3": {"400 to 700 nm": 31, "700 to 1350 nm": 3.4}, "mean_interband_ε2_from_800_to_2500_nm": 2.9}, "ground_state": {"method": "r²SCAN", "program": "dft", "energy_above_hull_meV_per_atom": 72, "magnetic_order": "none"}, "notes_on_the_results": {"notes": ["The free electrons' plasma energy is 5.56 eV (6.5 across c and 2.9 along c). The plasmon is given for light polarised across c, where the crystal conducts best. With the transitions between bands, the lowest plasmon lies at 2.40 eV, where that polarisation's ε₁ rises through zero and ε₂, with the free electrons' part, is 1.1. By axis, the lowest plasmons are: 2.40 eV across c and none under 8 eV (a zero at 0.93 eV is too damped) along c.", "Up to 8 eV, the mean ε₂ of the transitions between bands has local peaks of 5.6 at 2.9 eV and 7.9 at 7.2 eV. For light polarised across c, the ε₂ of the transitions between bands is already over 1 at 0.3 eV, the lowest energy that is looked at, so no onset is given. But it falls under 1 higher up. Counting only energies below 5 eV, it stays there longest from 1.73 eV, and that stretch ends at 2.55 eV. It stays under 1 from the plasmon up to 2.55 eV, which is a clear window of 0.15 eV.", "At 633 nm, by axis, ε is −4.8 + 1.0i across c and 13 + 1.2i along c. Depending on the polarisation, it reflects 85% across c and 32% along c, a contrast of 53 points.", "Between 0.5 and 5 eV, a small sphere of it in water absorbs with its most prominent peak at 2.05 eV, where its cross-section for each volume is 144 μm² per μm³ and ε is −3.6 + 1.0i for the polarisation that absorbs most. The sphere's plasmon needs ε₁ near −3.5 and a small ε₂.", "From 1.02 eV to 2.27 eV the crystal is hyperbolic: ε₁ is negative for one polarisation and positive for another, and in both larger in size than ε₂. The loss matters least at 1.84 eV, where ε is −6.8 + 1.3i across c and 11 + 1.2i along c. Its lower end is set by the positive ε₁, and just beyond it ε is 1.8 + 2.0i along c. Its upper end is set by the negative ε₁, and just beyond it ε is −1.0 + 1.0i across c.", "The remaining notes are on the crystal's structure and ground state.", "Learned potentials relaxed some other structures of this formula and put them higher, and DFT didn't calculate them, so one may still be lower."]}, "run_times": {"this_property": ["r²SCAN single point with independent-particle optics (8 atoms, 800 k-points, 38 empty bands): 6.6 min on 4 vCPUs (AMD EPYC)."]}}